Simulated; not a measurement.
{"formula": "BaCu2SnSe4", "space_group": "Ama2", "property": "Seebeck coefficient against doping and temperature", "of": {"carriers": "electrons"}, "method": {"name": "Boltzmann equation at a constant relaxation time, on HSE06's bands with spin–orbit coupling, as our own script fitted them to its levels and r²SCAN's", "program": "The DFT code and BoltzTraP2 26.3.1", "known_error": "In our tests on 16 doped crystals with gaps under 1 eV in r²SCAN, it missed 66 measured coefficients by 20 μV/K in the median, and nine in ten by under 70."}, "notes": ["BoltzTraP2 interpolated the bands from 189 k-points that symmetry leaves distinct, and misses further points near the edges by about 3 meV.", "Each mass is that of one parabolic band with as many electrons and the same conductivity or Seebeck coefficient.", "The values without an axis are for grains of all orientations side by side.", "While one sign of carrier conducts, the coefficient depends on how the relaxation time changes with energy, and not on its length. The second set of values has scattering in proportion to the density of states, which in doped crystals missed measurements by more, nearly always falling short, and sometimes had the wrong sign.", "Doping only moves the Fermi level in the static crystal's bands, which is crude at 10²¹ per cm³. Phonon drag and polarons are left out, and whether the crystal can be so doped or so heated isn't calculated.", "The remaining notes are on the crystal's structure and ground state.", "r²SCAN+rVV10 puts Cu's and Ag's filled d levels too high, so such a compound's gap is typically 0.6 to 1.1 eV too narrow, and can close."], "caution": "Some of these results are doubtful; see the notes after them.", "structure": {"cell": {"a": 11.031, "b": 11.232, "c": 6.745}, "sites": [["Ba", "4a", 0, 0, 0], ["Cu", "8c", 0.1297, 0.2201, 0.404], ["Sn", "4b", 0.25, 0.3514, 0.9044], ["Se", "4b", 0.25, 0.062, 0.253], ["Se", "4b", 0.25, 0.3901, 0.2763], ["Se", "8c", 0.0693, 0.2443, 0.7461]], "relaxed_in": "r²SCAN+rVV10", "starting_structure": "a measured one from the Crystallography Open Database"}, "values": {"net_doping_per_cm3": [1e+18, 1e+19, 1e+20, 1e+21], "seebeck_coefficient_microvolt_per_K": {"300 K": [-316, -152, -98, -29], "600 K": [-488, -303, -170, -52], "900 K": [-592, -397, -223, -71]}, "seebeck_coefficient_with_scattering_by_density_of_states_microvolt_per_K": {"300 K": [-247, -77, 38, 4], "600 K": [-360, -169, -14, 13], "900 K": [-448, -253, -75, 18]}, "seebeck_coefficient_by_axis_microvolt_per_K": {"a": {"300 K": [-320, -159, -109, -28], "600 K": [-503, -319, -181, -51], "900 K": [-604, -409, -231, -71]}, "b": {"300 K": [-310, -143, -79, -23], "600 K": [-463, -277, -144, -43], "900 K": [-564, -370, -198, -61]}, "c": {"300 K": [-316, -151, -97, -30], "600 K": [-487, -302, -170, -55], "900 K": [-592, -398, -224, -74]}}, "conductivity_over_relaxation_time_1e18_per_ohm_m_s": {"300 K": [0.12, 1.1, 6.5, 31], "600 K": [0.076, 0.71, 5.3, 27], "900 K": [0.048, 0.47, 4.1, 23]}, "conductivity_over_relaxation_time_by_axis_1e18_per_ohm_m_s": {"a": {"300 K": [0.11, 1.0, 6.9, 37], "600 K": [0.075, 0.72, 5.7, 32], "900 K": [0.051, 0.5, 4.5, 26]}, "b": {"300 K": [0.07, 0.63, 3.2, 10], "600 K": [0.04, 0.37, 2.4, 9.4], "900 K": [0.023, 0.22, 1.7, 8.1]}, "c": {"300 K": [0.17, 1.6, 9.4, 46], "600 K": [0.11, 1.1, 7.8, 41], "900 K": [0.071, 0.7, 6.0, 34]}}, "undoped_seebeck_coefficient_microvolt_per_K": {"900 K": -393}, "undoped_seebeck_coefficient_with_scattering_by_density_of_states_microvolt_per_K": {"900 K": -771}, "undoped_seebeck_coefficient_by_axis_microvolt_per_K": {"a": {"900 K": -419}, "b": {"900 K": -54}, "c": {"900 K": -524}}, "undoped_conductivity_over_relaxation_time_1e18_per_ohm_m_s": {"900 K": 0.00056}, "undoped_conductivity_over_relaxation_time_by_axis_1e18_per_ohm_m_s": {"a": {"900 K": 0.00058}, "b": {"900 K": 0.00034}, "c": {"900 K": 0.00075}}, "undoped_carriers_of_each_sign_per_cm3": {"900 K": 8200000000000000.0}, "fermi_level_above_the_conduction_band_bottom_eV": {"300 K": [-0.02, 0.06, 0.17, 0.36], "600 K": [-0.14, -0.01, 0.13, 0.34], "900 K": [-0.31, -0.13, 0.07, 0.31]}, "conductivity_mass_in_electron_masses": {"300 K": [0.24, 0.26, 0.43, 0.91], "600 K": [0.37, 0.4, 0.53, 1.0], "900 K": [0.58, 0.6, 0.69, 1.2]}, "seebeck_mass_in_electron_masses": {"300 K": [0.25, 0.29, 0.76, 0.96], "600 K": [0.48, 0.52, 0.79, 0.88], "900 K": [0.71, 0.73, 0.84, 0.82]}, "highest_power_factor_over_relaxation_time_1e10_W_per_m_K2_s": {"300 K": 7.1, "600 K": 17, "900 K": 23}, "doping_at_that_power_factor_per_cm3": {"300 K": 2e+20, "600 K": 2e+20, "900 K": 3e+20}, "seebeck_coefficient_at_that_power_factor_microvolt_per_K": {"300 K": -80, "600 K": -130, "900 K": -163}, "with_a_coefficient_of_at_least_100_microvolt_per_K": {"highest_power_factor_over_relaxation_time_1e10_W_per_m_K2_s": {"300 K": 6.0}, "doping_at_that_power_factor_per_cm3": {"300 K": 9e+19}, "seebeck_coefficient_at_that_power_factor_microvolt_per_K": {"300 K": -100}}, "gap_of_these_bands_eV": 1.5}, "ground_state": {"method": "r²SCAN+rVV10", "program": "dft", "energy_above_hull_meV_per_atom": 4, "magnetic_order": "none"}, "notes_on_the_results": {"notes": ["The bands are r²SCAN's, corrected by a fit to HSE06's own levels at 61 k-points. Near the edges the fit misses a point that is left out of it by about 19 meV, on average.", "The bands have a gap of 1.50 eV, against a gap of 0.80 eV in r²SCAN with spin–orbit coupling.", "Within 0.3 eV of their bottom, the conduction bands have minima at Γ (one valley) and at a point near k = (0, 0, 0.61) (2 valleys, 0.15 eV higher). Here k is in the reciprocal axes of the conventional cell. Near the valence band's top the fit misses one of HSE06's own levels by 92 meV. Valleys with a barrier of under 15 meV between them count as one.", "The undoped values hang on the gap, and the coefficient above all on the assumption that electrons and holes have the same relaxation time. At 900 K they hold only for a perfect crystal, since a real one's defects can outnumber so few carriers. At 900 K the coefficient can be tens of μV/K off, since the sums count no state over 18 kT from the Fermi level. At 300 and 600 K the gap is too wide for the sums to give them.", "The highest power factor is sought among the dopings of 10¹⁷ to 10²¹ per cm³ that give the coefficient the carriers' own sign, and leave the Fermi level within 0.5 eV of the gap. At 300 K its coefficient is under 100 μV/K in size, so the carriers' own conduction of heat would leave a poor thermoelectric."]}, "run_times": {"this_property": ["r²SCAN single point, 2 runs (16 atoms): 36 s (24 k-points) and 51 s (108 k-points) on 4 vCPUs (AMD EPYC).", "r²SCAN single point with band energies (16 atoms, 75 k-points, bands at 71 k-points): 38 s on 16 vCPUs (AMD EPYC).", "r²SCAN single point with band energies (16 atoms, 75 k-points, bands at 8 k-points): 49 s on 4 vCPUs (AMD EPYC).", "r²SCAN+SOC single point with band energies, 10 runs (16 atoms, 48 k-points): from 21 s (bands at 4 k-points) to 2.1 min (bands at 26 k-points) on 16 vCPUs, summing to 12 min.", "Gaussian-process model of a hybrid's correction to the bands, 5 runs: 1 to 3 s each on 4 vCPUs (AMD EPYC), summing to 10 s.", "HSE06+SOC single point with band energies, 9 runs (16 atoms, 16 k-points, bands at 6 k-points, light settings): 2.5 to 4.0 min each on 32 vCPUs (AMD EPYC), summing to 27 min.", "BoltzTraP2, band interpolation and Boltzmann transport (16 atoms, 18 bands, 189 irreducible k-points): 10 s on 4 vCPUs (Intel Xeon).", "BoltzTraP2, band interpolation and search for valleys (16 atoms, 18 bands, 189 irreducible k-points): 6 s on 4 vCPUs (AMD EPYC).", "Together these used 18 vCPU-hours."]}}